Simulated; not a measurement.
{"material": "amorphous Nb₁O₁.₈₂N₀.₄₅ on monolayer MoSe₂", "family": "amorphous insulators on monolayer channels", "design": {"channel": "MoSe2", "host": "Nb", "guest": null, "share": 0.1, "nitrogen": 0.2}, "what": "one periodic stack of amorphous Nb₁O₁.₈₂N₀.₄₅ and monolayer MoSe₂, with two interfaces", "formula": "Mo12Nb37H8N17O71Se24", "method": "A stack is periodic, with one perfect trigonal prismatic sheet of 12 formula units between the two faces of a film of the insulator. The film was melted and quenched alone by the learned potential PET-MAD, with every mass set to 25 u, and four hydrogens on each face, which extra anions balance (two H₂O in an oxide). Restraints kept it within 21 Å, the anions apart, and each hydrogen on an anion near its face. That potential, with D3's dispersion, laid the sheet on the film and set the stack's height. Then r²SCAN+rVV10 relaxed its atoms for up to about eight steps at Γ, and r²SCAN at one other k-point lined up the sheet and the film's middle by the potentials at their atoms. The insulator's edges are medians over 6 cells of the glass alone, which PET-MAD quenched and r²SCAN relaxed. They are from PBE0 with 1/ε∞ of exact exchange, in one snapshot of PET-MAD's zero-point and 300 K vibrations. The sheet is cut from the 2H crystal, as r²SCAN+rVV10 relaxes that. Its edges are the free sheet's in HSE06, each moved as spin–orbit coupling moves r²SCAN's. The code is our DFT code, but for the crystal, the spin–orbit shifts and the glass's ε∞, which are VASP's.", "check_against_measurements": {"summary": "This method failed its check, against 20 barriers for holes by photoemission on MoS₂ and WS₂ of one or more layers. A change of insulator was 1.31 eV off (root mean square), where 0.5 was allowed and predicting no change gives 1.28. The values were 1.0 eV off, and the worst, one each of TiO₂ and ZnO, 2.5 eV. Three changes of channel on silica were 0.95 eV off, against 0.57. Six conduction edges by internal photoemission were from 0.4 eV too low to 1.4 eV too high. These figures are from before hydrogen was tethered to the anions in the melt. The channel's gap, which the barrier for electrons subtracts, is unchecked, as are the density, the permittivity and the bonds.", "properties": {}}, "caveats": ["The barriers rest on the dipoles of the film's faces, which the potential and the assumed amount of hydrogen set, and the standard errors leave that out. The potential feels no long-range field, and nothing keeps a film unpolarised. So a stack's barriers are for the film's middle, between faces whose own can differ by 2 eV. An insulator that is grown on a sheet may meet it quite differently, and its screening of the sheet's gap isn't included.", "A stack has a gap if r²SCAN gives it over 0.3 eV at its one k-point. The others are averaged in, and the mean is unsound if they are the majority.", "By our own rule, a cell is partly crystallised if its cations' strongest Bragg peak is over half a perfect crystal's. Glassy ones have 0.15 to 0.4 of it, and some lie between.", "The hybrid's gaps of these glasses can miss those of real films by about 2 eV either way. Silica's is 9.9 eV against a measured 8.9 (Afanas'ev and Stesmans, 2000).", "The quick quench leaves defects in some films, such as molecules of water, or silicon with under four anions."], "this_stack": {"electron_barrier_ev": -0.668, "hole_barrier_ev": 2.612, "r2scan_gap_at_one_k_point_ev": 0.874}, "mean_of_all_stacks": {"electron_barrier_ev": -0.264, "hole_barrier_ev": 2.208, "percent_with_a_gap": 93.75}, "partly_crystallised": false, "strongest_bragg_peak_of_the_cations": 0.286, "closest_pair_across_without_hydrogen": {"atoms": "Se–N", "angstrom": 3.07}, "hydrogens_on_no_anion": 0, "oxygens_with_two_or_more_hydrogens": 2, "quench_ps": 15.0, "structure_from_learned_potential": {"lattice_angstrom": [[11.46, 0.0, 0.0], [-5.73, 9.924, 0.0], [0.0, 0.0, 26.289]], "sites_fractional": [["Mo", 0.148, 0.6421, 0.0715], ["Se", 0.8162, 0.3096, 0.0081], ["Se", 0.8133, 0.3076, 0.1325], ["Mo", 0.3156, 0.9759, 0.0713], ["Se", 0.9824, 0.6432, 0.008], ["Se", 0.9819, 0.6437, 0.1339], ["Mo", 0.1507, 0.1429, 0.0721], ["Se", 0.8142, 0.8089, 0.009], ["Se", 0.8172, 0.8088, 0.1351], ["Mo", 0.3152, 0.4763, 0.0726], ["Se", 0.9804, 0.1406, 0.0106], ["Se", 0.9844, 0.1438, 0.1345], ["Mo", 0.4817, 0.8086, 0.0723], ["Se", 0.1496, 0.4758, 0.0086], ["Se", 0.148, 0.4768, 0.1353], ["Mo", 0.483, 0.3099, 0.0719], ["Se", 0.1495, 0.9771, 0.0082], ["Se", 0.1498, 0.9757, 0.1348], ["Mo", 0.6488, 0.6421, 0.0724], ["Se", 0.3163, 0.3108, 0.0093], ["Se", 0.3167, 0.3097, 0.1351], ["Mo", 0.8147, 0.9745, 0.0729], ["Se", 0.4814, 0.6419, 0.0098], ["Se", 0.4824, 0.6428, 0.1355], ["Mo", 0.6476, 0.1414, 0.0709], ["Se", 0.3161, 0.8088, 0.0087], ["Se", 0.314, 0.8087, 0.1342], ["Mo", 0.8159, 0.477, 0.0711], ["Se", 0.4824, 0.1437, 0.0081], ["Se", 0.4819, 0.1419, 0.1341], ["Mo", 0.9829, 0.8099, 0.0712], ["Se", 0.6485, 0.4762, 0.009], ["Se", 0.6501, 0.4759, 0.1351], ["Mo", 0.9833, 0.3106, 0.0718], ["Se", 0.649, 0.9742, 0.0089], ["Se", 0.6479, 0.9764, 0.1352], ["N", 0.4333, 0.4956, 0.5308], ["O", 0.6894, 0.208, 0.3771], ["O", 0.5554, 0.4374, 0.7183], ["O", 0.4839, 0.0946, 0.4493], ["Nb", 0.4614, 0.5338, 0.7376], ["O", 0.7156, 0.655, 0.5973], ["O", 0.7906, 0.2822, 0.6899], ["O", 0.1992, 0.0102, 0.3115], ["Nb", 0.8704, 0.2654, 0.3776], ["Nb", 0.659, 0.5305, 0.6538], ["Nb", 0.4066, 0.2126, 0.7418], ["O", 0.5417, 0.3505, 0.471], ["Nb", 0.5697, 0.5149, 0.8608], ["Nb", 0.5897, 0.5963, 0.2947], ["N", 0.9306, 0.1864, 0.4355], ["O", 0.2102, 0.9534, 0.4454], ["O", 0.7247, 0.4435, 0.401], ["O", 0.6375, 0.6156, 0.3664], ["O", 0.4044, 0.6658, 0.7125], ["O", 0.0052, 0.8174, 0.86], ["O", 0.5487, 0.7954, 0.6172], ["O", 0.6386, 0.6847, 0.7071], ["O", 0.5454, 0.2003, 0.7791], ["O", 0.219, 0.4524, 0.6092], ["O", 0.5017, 0.8923, 0.4229], ["Nb", 0.9768, 0.1741, 0.2729], ["Nb", 0.2718, 0.329, 0.6334], ["N", 0.8901, 0.1255, 0.3402], ["O", 0.1468, 0.4686, 0.4973], ["O", 0.3641, 0.4057, 0.8757], ["O", 0.8385, 0.6916, 0.4555], ["Nb", 0.5533, 0.6539, 0.5713], ["O", 0.276, 0.0195, 0.5956], ["N", 0.1893, 0.6615, 0.3046], ["O", 0.7502, 0.5966, 0.826], ["O", 0.0005, 0.2065, 0.5449], ["Nb", 0.4069, 0.8323, 0.573], ["O", 0.4765, 0.6494, 0.4344], ["Nb", 0.5944, 0.8198, 0.4642], ["O", 0.3665, 0.2808, 0.5834], ["Nb", 0.229, 0.8562, 0.2944], ["Nb", 0.2485, 0.061, 0.3791], ["O", 0.1159, 0.1109, 0.3891], ["O", 0.0953, 0.1809, 0.6366], ["Nb", 0.9222, 0.6222, 0.8192], ["Nb", 0.8783, 0.8242, 0.5083], ["Nb", 0.6615, 0.1293, 0.5523], ["O", 0.0336, 0.815, 0.5361], ["Nb", 0.2505, 0.5732, 0.6666], ["O", 0.5098, 0.1505, 0.6862], ["O", 0.2622, 0.0431, 0.7574], ["O", 0.0474, 0.76, 0.7755], ["O", 0.3665, 0.9459, 0.2479], ["O", 0.7389, 0.899, 0.4195], ["Nb", 0.9036, 0.4674, 0.7048], ["O", 0.8229, 0.6065, 0.3125], ["O", 0.8078, 0.2778, 0.5176], ["O", 0.8884, 0.2684, 0.8876], ["Nb", 0.9255, 0.0314, 0.399], ["N", 0.9873, 0.4283, 0.3388], ["O", 0.9447, 0.4197, 0.4365], ["O", 0.9739, 0.967, 0.7656], ["Nb", 0.9776, 0.3004, 0.4959], ["N", 0.3474, 0.3241, 0.7765], ["O", 0.7811, 0.1284, 0.6003], ["O", 0.4112, 0.5877, 0.2955], ["O", 0.1696, 0.1056, 0.8427], ["N", 0.4144, 0.2218, 0.3737], ["N", 0.7346, 0.7466, 0.2599], ["Nb", 0.3898, 0.3149, 0.5068], ["N", 0.6093, 0.9729, 0.7251], ["O", 0.5434, 0.2049, 0.5546], ["O", 0.0965, 0.2371, 0.9061], ["O", 0.2811, 0.419, 0.6984], ["O", 0.6191, 0.6185, 0.913], ["O", 0.1008, 0.3513, 0.8152], ["O", 0.981, 0.013, 0.2577], ["O", 0.8595, 0.1854, 0.2353], ["N", 0.922, 0.4765, 0.236], ["Nb", 0.6601, 0.1506, 0.7379], ["O", 0.1423, 0.3486, 0.2764], ["Nb", 0.2077, 0.9605, 0.529], ["O", 0.8376, 0.5748, 0.6757], ["O", 0.5058, 0.0107, 0.6043], ["N", 0.0893, 0.5289, 0.6947], ["Nb", 0.9371, 0.3528, 0.8295], ["O", 0.2435, 0.1334, 0.508], ["Nb", 0.7966, 0.6204, 0.3883], ["O", 0.4785, 0.5203, 0.6317], ["Nb", 0.0791, 0.5604, 0.3995], ["N", 0.3217, 0.8815, 0.518], ["O", 0.9045, 0.86, 0.3555], ["O", 0.5558, 0.195, 0.2632], ["Nb", 0.2281, 0.2901, 0.834], ["O", 0.507, 0.5907, 0.8033], ["N", 0.6877, 0.7697, 0.5167], ["N", 0.0495, 0.7758, 0.2658], ["O", 0.2954, 0.3598, 0.4584], ["Nb", 0.9104, 0.8315, 0.2841], ["O", 0.9128, 0.9437, 0.5702], ["O", 0.614, 0.9766, 0.5152], ["Nb", 0.334, 0.539, 0.4803], ["O", 0.234, 0.6945, 0.4378], ["Nb", 0.3441, 0.8872, 0.4403], ["O", 0.5554, 0.4436, 0.268], ["O", 0.9617, 0.9672, 0.4666], ["O", 0.3018, 0.9096, 0.3663], ["O", 0.2794, 0.7224, 0.6202], ["O", 0.2231, 0.5007, 0.3836], ["O", 0.7968, 0.2054, 0.789], ["Nb", 0.6405, 0.8508, 0.6853], ["N", 0.8172, 0.9592, 0.6672], ["Nb", 0.5608, 0.2526, 0.413], ["N", 0.8806, 0.4679, 0.7745], ["Nb", 0.9716, 0.5756, 0.2915], ["O", 0.0012, 0.6621, 0.381], ["N", 0.4317, 0.7132, 0.5263], ["Nb", 0.4499, 0.1681, 0.6203], ["O", 0.5834, 0.3595, 0.8773], ["Nb", 0.0926, 0.945, 0.7959], ["Nb", 0.9143, 0.0703, 0.6115], ["O", 0.9814, 0.5325, 0.8626], ["O", 0.6067, 0.3671, 0.6272], ["Nb", 0.2296, 0.5169, 0.3132], ["O", 0.3452, 0.2236, 0.6724], ["H", 0.4408, 0.0429, 0.2511], ["H", 0.5495, 0.2771, 0.2641], ["H", 0.8937, 0.4089, 0.2073], ["H", 0.6481, 0.2226, 0.2554], ["H", 0.0723, 0.1484, 0.9181], ["H", 0.9677, 0.8361, 0.8895], ["H", 0.0116, 0.241, 0.9042], ["H", 0.5746, 0.2939, 0.8521]]}, "structure_after_r2scan": {"lattice_angstrom": [[11.46, 0.0, 0.0], [-5.73, 9.924, 0.0], [0.0, 0.0, 26.289]], "sites_fractional": [["Mo", 0.1104, 0.6088, 0.073], ["Se", 0.7769, 0.2755, 0.0097], ["Se", 0.7764, 0.2749, 0.1349], ["Mo", 0.2772, 0.9418, 0.0734], ["Se", 0.9442, 0.6103, 0.0096], ["Se", 0.9441, 0.6106, 0.1358], ["Mo", 0.1119, 0.1092, 0.0737], ["Se", 0.7769, 0.776, 0.0104], ["Se", 0.7777, 0.7756, 0.1367], ["Mo", 0.2769, 0.4425, 0.0737], ["Se", 0.9432, 0.1075, 0.0112], ["Se", 0.9455, 0.1095, 0.1365], ["Mo", 0.4436, 0.775, 0.0738], ["Se", 0.1112, 0.4424, 0.0098], ["Se", 0.11, 0.4427, 0.137], ["Mo", 0.4444, 0.2759, 0.0737], ["Se", 0.1114, 0.943, 0.01], ["Se", 0.1111, 0.9421, 0.1369], ["Mo", 0.6107, 0.6087, 0.0736], ["Se", 0.2783, 0.2769, 0.0106], ["Se", 0.2779, 0.2762, 0.1371], ["Mo", 0.7768, 0.9418, 0.0739], ["Se", 0.4438, 0.6086, 0.0105], ["Se", 0.4439, 0.6087, 0.1372], ["Mo", 0.6095, 0.1076, 0.073], ["Se", 0.2778, 0.7754, 0.0101], ["Se", 0.2761, 0.7743, 0.1366], ["Mo", 0.7771, 0.4431, 0.0728], ["Se", 0.4436, 0.109, 0.01], ["Se", 0.4434, 0.1084, 0.1365], ["Mo", 0.9443, 0.777, 0.0732], ["Se", 0.6099, 0.4422, 0.0103], ["Se", 0.6117, 0.4425, 0.1369], ["Mo", 0.9448, 0.2762, 0.0731], ["Se", 0.6102, 0.9408, 0.0103], ["Se", 0.61, 0.9422, 0.137], ["N", 0.4378, 0.5143, 0.5268], ["O", 0.6984, 0.2059, 0.388], ["O", 0.5714, 0.4515, 0.7154], ["O", 0.4849, 0.095, 0.4572], ["Nb", 0.4787, 0.5452, 0.7386], ["O", 0.7306, 0.6773, 0.5925], ["O", 0.8089, 0.3043, 0.6846], ["O", 0.1904, 0.9996, 0.3102], ["Nb", 0.8812, 0.2725, 0.3818], ["Nb", 0.6788, 0.5592, 0.6509], ["Nb", 0.4281, 0.2333, 0.738], ["O", 0.5002, 0.3399, 0.466], ["Nb", 0.5787, 0.5187, 0.8622], ["Nb", 0.6241, 0.5955, 0.2991], ["N", 0.9501, 0.192, 0.4389], ["O", 0.2165, 0.9613, 0.4474], ["O", 0.7284, 0.434, 0.4158], ["O", 0.6494, 0.6147, 0.3757], ["O", 0.426, 0.6801, 0.7138], ["O", 0.0303, 0.8367, 0.8529], ["O", 0.5605, 0.8123, 0.6164], ["O", 0.6557, 0.6958, 0.7043], ["O", 0.5656, 0.216, 0.7742], ["O", 0.2323, 0.4689, 0.6112], ["O", 0.4994, 0.9002, 0.4204], ["Nb", 0.9781, 0.1915, 0.274], ["Nb", 0.2832, 0.3421, 0.633], ["N", 0.908, 0.1356, 0.343], ["O", 0.1524, 0.5043, 0.5125], ["O", 0.3715, 0.4102, 0.8756], ["O", 0.8499, 0.6858, 0.4635], ["Nb", 0.5577, 0.667, 0.5684], ["O", 0.3015, 0.0418, 0.5916], ["N", 0.1889, 0.6544, 0.3098], ["O", 0.7658, 0.6102, 0.8296], ["O", 0.0319, 0.2308, 0.5493], ["Nb", 0.4121, 0.8494, 0.5762], ["O", 0.4727, 0.6608, 0.4353], ["Nb", 0.6032, 0.8341, 0.4599], ["O", 0.3719, 0.2978, 0.5789], ["Nb", 0.2255, 0.8464, 0.2951], ["Nb", 0.2479, 0.0563, 0.3778], ["O", 0.1348, 0.1238, 0.393], ["O", 0.1103, 0.1929, 0.64], ["Nb", 0.9361, 0.6411, 0.8149], ["Nb", 0.877, 0.8226, 0.5135], ["Nb", 0.6873, 0.146, 0.5476], ["O", 0.0409, 0.8292, 0.5449], ["Nb", 0.2666, 0.5879, 0.6694], ["O", 0.5337, 0.1703, 0.6796], ["O", 0.2822, 0.0603, 0.7499], ["O", 0.0451, 0.7728, 0.7661], ["O", 0.3673, 0.9383, 0.2507], ["O", 0.7454, 0.9115, 0.4153], ["Nb", 0.9174, 0.4863, 0.7022], ["O", 0.7995, 0.5714, 0.3202], ["O", 0.8404, 0.2921, 0.5148], ["O", 0.9003, 0.289, 0.8806], ["Nb", 0.9386, 0.0417, 0.4015], ["N", 0.9679, 0.4213, 0.3363], ["O", 0.9898, 0.4327, 0.4323], ["O", 0.9994, 0.9996, 0.762], ["Nb", 0.0149, 0.3209, 0.4973], ["N", 0.3672, 0.3386, 0.7756], ["O", 0.7979, 0.1443, 0.5991], ["O", 0.4432, 0.5966, 0.299], ["O", 0.1975, 0.1157, 0.838], ["N", 0.4232, 0.2031, 0.37], ["N", 0.7629, 0.7547, 0.2659], ["Nb", 0.3598, 0.3243, 0.5036], ["N", 0.6198, 0.9868, 0.722], ["O", 0.583, 0.2344, 0.5535], ["O", 0.0939, 0.2281, 0.8988], ["O", 0.2997, 0.4334, 0.6985], ["O", 0.6208, 0.614, 0.916], ["O", 0.1198, 0.3645, 0.8124], ["O", 0.9896, 0.0362, 0.2563], ["O", 0.8494, 0.1971, 0.242], ["N", 0.886, 0.4578, 0.2372], ["Nb", 0.6819, 0.1694, 0.7341], ["O", 0.1528, 0.3617, 0.2726], ["Nb", 0.2089, 0.97, 0.5294], ["O", 0.8553, 0.5956, 0.6715], ["O", 0.5249, 0.0295, 0.5989], ["N", 0.1059, 0.5403, 0.6985], ["Nb", 0.9588, 0.3742, 0.8238], ["O", 0.2287, 0.1379, 0.5094], ["Nb", 0.8001, 0.6083, 0.398], ["O", 0.4937, 0.5406, 0.6283], ["Nb", 0.1021, 0.5755, 0.3889], ["N", 0.3166, 0.8789, 0.5185], ["O", 0.9285, 0.8787, 0.3568], ["O", 0.5836, 0.1826, 0.2599], ["Nb", 0.2391, 0.2958, 0.8331], ["O", 0.5243, 0.602, 0.8038], ["N", 0.6871, 0.7707, 0.5107], ["N", 0.0439, 0.7655, 0.2683], ["O", 0.2469, 0.3704, 0.4657], ["Nb", 0.9402, 0.8627, 0.2856], ["O", 0.9117, 0.9585, 0.5685], ["O", 0.6394, 0.9954, 0.5089], ["Nb", 0.3293, 0.5697, 0.4845], ["O", 0.2438, 0.6879, 0.4383], ["Nb", 0.3439, 0.8894, 0.4433], ["O", 0.5676, 0.4467, 0.2655], ["O", 0.9626, 0.9556, 0.4677], ["O", 0.2833, 0.8927, 0.3685], ["O", 0.2926, 0.7409, 0.6256], ["O", 0.2288, 0.4926, 0.3749], ["O", 0.8202, 0.2208, 0.7817], ["Nb", 0.65, 0.8623, 0.6841], ["N", 0.8288, 0.9734, 0.667], ["Nb", 0.5597, 0.2459, 0.4173], ["N", 0.8805, 0.4781, 0.771], ["Nb", 0.9492, 0.5604, 0.2913], ["O", 0.0007, 0.6608, 0.3815], ["N", 0.4418, 0.7358, 0.528], ["Nb", 0.4758, 0.1937, 0.6157], ["O", 0.5933, 0.3629, 0.876], ["Nb", 0.1124, 0.9626, 0.7886], ["Nb", 0.9289, 0.0867, 0.6129], ["O", 0.012, 0.5562, 0.8531], ["O", 0.6198, 0.3936, 0.624], ["Nb", 0.2602, 0.5267, 0.3072], ["O", 0.3676, 0.2445, 0.6684], ["H", 0.4514, 0.0333, 0.2521], ["H", 0.5725, 0.2615, 0.2568], ["H", 0.8586, 0.3858, 0.21], ["H", 0.6774, 0.2089, 0.2505], ["H", 0.0968, 0.1942, 0.9328], ["H", 0.0067, 0.8658, 0.8836], ["H", 0.0091, 0.2302, 0.8958], ["H", 0.587, 0.2994, 0.8502]]}, "definitions": "The barrier for holes is the channel's valence edge less the insulator's, and that for electrons is the insulator's conduction edge less the channel's. By our own rule, the glass's valence edge passes over one filled level for every 20 anions, which in oxides usually puts it 0.2 to 0.7 eV under the highest, and with nitrogen can put it further. Its conduction edge passes over up to as many empty levels that are spread over fewer than ten atoms.", "run_times": ["r²SCAN and HSE06 on the channel in our DFT code, 2 runs (3 to 12 atoms): 10 to 58 s each on 16 vCPUs (AMD EPYC).", "melt, quench and vibrations of the glass with PET-MAD, 6 runs (101 atoms): 862 to 1,415 s each on 4 vCPUs (AMD EPYC, Intel Xeon).", "r²SCAN relaxation of the glass in our DFT code, 6 runs (101 atoms): 266 to 658 s each on 16 vCPUs (AMD EPYC).", "levels of the glass in our DFT code, once with HSE06 and twice with dielectric-dependent PBE0, 6 runs (101 atoms): 251 to 495 s each on 16 vCPUs (AMD EPYC, Intel Xeon).", "melt and quench of the film with PET-MAD, 16 runs (133 atoms): 826 to 2,323 s each on 4 vCPUs (AMD EPYC, Intel Xeon).", "relaxation of the sheet on the film with PET-MAD and D3, 16 runs (169 atoms): 277 to 820 s each on 4 vCPUs (AMD EPYC, Intel Xeon).", "r²SCAN+rVV10 relaxation of the stack in our DFT code, 16 runs (169 atoms): 82 to 220 s each on 16 vCPUs (AMD EPYC)."]}